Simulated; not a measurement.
{"property": "adsorption energy", "adsorbate": "AlMeCl2", "adsorbate_name": "dichloro(methyl)aluminium", "adsorbate_formula": "CH3AlCl2", "surface": "Ru(0001), with a full layer of H in fcc hollows", "series": ["Adsorption of the methylaluminium chlorides on Ru(0001), with a full layer of H in fcc hollows, changing the number of Cl", "Adsorption of compounds of Al on Ru(0001), with a full layer of H in fcc hollows, changing the ligands", "Adsorption of AlMeCl2 on Ru(0001), changing how the surface is ended"], "definition": "The energy of the slab with one adsorbate, less those of the relaxed clean slab and the free adsorbate, so that a negative one means binding. It has no zero-point, thermal or spin–orbit term.", "method": "Plane-wave PAW DFT, with a dipole correction and Gaussian smearing of 0.2 eV, extrapolated to none. r²SCAN+rVV10 relaxed the slabs at a cutoff of 570 eV with a shifted 2×2 mesh, and their energies are single points with a shifted 3×3 mesh. rev-vdW-DF2 and vdW-DF2 each relaxed the lowest structure and its references again, with no search of its own (so a looser form may be lower in it) and with the slab scaled to its own lattice, at 510 eV (570 for vdW-DF2). The free adsorbate is in a box, at Γ with 0.01 eV of smearing. The DFT code's cutoffs are the middle of a smooth edge, and its single points have its search for lower electronic states. The slab's runs have no spin.", "slab": "The slab was cut from the bulk crystal, with 4 atomic layers. The lowest 2 are held at the bulk's places. Its cell has 64 Ru and 16 H, and one adsorbate on one side, which is 0.99 per nm².", "search": "The learned potential PET-MAD with D3 and another learned potential proposed poses from 240 starts and 48 further moves. DFT took a few steps in 10 trials, and went on to relax 4. The search was for the whole molecule, and didn't look for its reactions, whose products may lie much lower. Starts were put in contact, so a barrier may lie between the gas and a structure here.", "known_errors": "This sort of face wasn't checked against measurements. On others r²SCAN+rVV10 mostly bound small adsorbates too strongly, with mean errors of 23% for atoms, radicals and CO on bare metals, 31% for other molecules there and 41% on bare conducting compounds. Against the RPA on its own structures, on Cu, Ru, Mo and TiN, r²SCAN+rVV10 bound molecules more strongly by 0.42 eV on average (44%, in 38 cases), and atoms and radicals by 0.45 eV (12%, in 17). rev-vdW-DF2 did so by 21% and 13%. In 70 random cases, two searches that were at least as thorough as this one differed by over 0.05 eV in five (by up to 1.2 eV, or about 50%), and in a sixth only one of them found a minimum with the molecule whole. So a lower structure is missed in a few per cent or more. In 25 cases, 1.3 to 2 times the area moved the energy by 0.02 eV on average (1%), and 0.19 at most. On ten metallic faces two more held layers moved CO's and O's energies by 0.06 eV on average (2%), and by 0.13 at most.", "notes": ["The energies count from a single molecule, but its vapour can be largely dimers or larger clusters, from which it would bind less strongly."], "adsorption_energy_eV": {"r²SCAN+rVV10": -0.62, "rev-vdW-DF2": -0.5, "vdW-DF2": -0.45}, "agreement": "The 3 functionals agree on the sign. They span 0.17 eV, or 27% of r²SCAN+rVV10's value.", "log10_of_the_desorption_rate_per_s": {"about": "Only an estimate, which takes the binding energy for the barrier. Its prefactor of 1e16 per second is assumed, and could be off by two or three powers of ten. Each 0.1 eV of error in the energy is about another, and r²SCAN+rVV10 mostly binds too strongly, so the true rate is probably higher, and may lie outside the range. A reaction may come first.", "150 °C": {"r²SCAN+rVV10": 9, "range_over_the_functionals": [9, 11]}, "300 °C": {"r²SCAN+rVV10": 11, "range_over_the_functionals": [11, 12]}}, "in_r²SCAN+rVV10": {"geometry": {"about": "A bond here is a distance within 0.4 Å of the sum of two covalent radii, or 0.3 Å with H.", "binding": "Its Al is bonded to 1 Ru of the surface.", "bonds_to_the_surface": {"adsorbate Al (which had bonds to 1 C and 2 Cl) to surface Ru (which had 3 H among its neighbours)": {"ang": [3.0], "bond_index_ICOBI": [0.18]}}, "height_of_its_lowest_Al_over_the_outermost_Ru_ang": 3.05, "its_most_changed_bonds_free_and_adsorbed_ang": {"Al–Cl": [[2.087, 2.142], [2.087, 2.136]], "Al–C": [[1.923, 1.94]], "C–H": [[1.09, 1.095], [1.093, 1.092], [1.092, 1.092]]}, "angles_free_and_adsorbed_deg": {"at its bonded Al": [[116.7, 121.2, 122.1], [111.8, 115.6, 116.5]]}, "largest_move_in_the_slab_but_for_H_ang": {"Ru": 0.07}, "shortest_distance_to_its_periodic_images_ang": 6.56}, "parts_of_the_energy_eV": {"straining_the_slab": 0.08, "straining_the_adsorbate": 0.38, "joining_the_two_in_those_shapes": -1.08}, "rVV10's_term_within_the_whole_eV": -0.45, "bader_charges_e": {"net_on_the_adsorbate's_atoms": -0.01, "at_its_closest_bonds_before_and_after": {"adsorbate Al (which had bonds to 1 C and 2 Cl)": [2.39, 2.36], "surface Ru (which had 3 H among its neighbours)": [0.21, 0.04]}}, "dipole_of_the_free_adsorbate_debye": 2.0, "work_function_clean_and_covered_eV": [5.08, 5.85], "d_band_centre_of_the_clean_site_from_the_fermi_level_eV": {"Ru": -1.82}, "other_relaxed_structures": [{"binding": "Its Al is near enough to the surface's H for a long or partial bond.", "closest_bonds": ["adsorbate Al (which had bonds to 1 C and 2 Cl) to surface H (which had bonds to 3 Ru), 2.19 Å"], "energy_from_the_same_zero_eV": -0.62}], "structure": {"about": "In Å, from the slab's nearest atom, with z along the outward normal.", "cell_ang": [[10.788, 0.0, 0.0], [-5.394, 9.343, 0.0], [0.0, 0.0, 28.0]], "adsorbate": ["Al -1.04 0.67 2.00", "C -2.23 2.09 2.59", "H -3.26 1.91 2.27", "H -1.92 3.08 2.24", "H -2.22 2.10 3.68", "Cl 1.04 0.95 2.39", "Cl -1.68 -1.32 2.45"], "nearest_atoms_of_the_slab": ["H 0.00 0.00 0.00", "H -3.94 2.36 -0.05", "H -1.21 2.30 -0.02", "H -2.55 0.10 -0.01", "H -1.20 -2.36 -0.06", "H -2.58 4.69 -0.02", "H 1.48 2.41 -0.05", "Ru -1.22 0.79 -0.99", "H 2.85 0.00 -0.02", "Ru -2.58 3.14 -1.07", "H 0.12 4.68 -0.02", "Ru 1.48 0.79 -1.06", "H -3.94 -2.33 -0.02", "H -5.26 0.02 -0.02", "Ru -3.94 0.79 -1.07", "Ru -2.59 -1.55 -1.06", "Ru 0.12 3.14 -1.07"]}}, "as_the_other_functionals_relaxed_it": {"rev-vdW-DF2": {"lattice_longer_by_percent": 0.5, "binding": "Its Al is near enough to the surface's Ru for a long or partial bond.", "distance_from_its_Al_to_Ru_ang": 3.22}, "vdW-DF2": {"lattice_longer_by_percent": 3.6, "binding": "No atom of it is within bonding distance of the surface, and it has no ordinary hydrogen bond.", "distance_from_its_Al_to_H_ang": 2.91}}, "orbital_levels_from_the_vacuum_eV": {"about": "An empty level within 1.2 eV of the vacuum is left out.", "r²SCAN+rVV10": {"free_adsorbate": {"highest_filled": -7.84, "lowest_empty": -1.33}}}, "runs_below": "They are those on the slab with its adsorbate, and any that ran out of memory. The references' had like inputs, and are left out with their warnings. The first steps were stopped after six on purpose, which the DFT code can call a failure.", "run_times": ["relaxations with a learned potential, and not DFT (87 atoms): 28 s on one shared H100.", "search for poses with the learned potential PET-MAD-S 1.6.0 and D3 (87 atoms): 1,434 s on 16 vCPUs (AMD EPYC).", "r²SCAN+rVV10 first steps from several poses in the DFT code, 3 runs (87 atoms): 416 to 2,242 s each on 8 vCPUs (AMD EPYC, Intel Xeon).", "r²SCAN+rVV10 relaxation, 4 runs (87 atoms): 188 to 486 s each on 8 vCPUs (AMD EPYC, Intel Xeon).", "r²SCAN+rVV10 single point, 2 runs (87 atoms): 363 to 779 s each on 8 vCPUs (AMD EPYC).", "rev-vdW-DF2 relaxation (87 atoms): 304 s on 8 vCPUs (AMD EPYC).", "rev-vdW-DF2 single point (87 atoms): 185 s on 8 vCPUs (Intel Xeon).", "vdW-DF2 relaxation (87 atoms): 2,173 s on 8 vCPUs (Intel Xeon).", "vdW-DF2 single point (87 atoms): 139 s on 8 vCPUs (AMD EPYC)."]}